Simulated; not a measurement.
{"film": "Cu", "face": "Cu(111)", "precursor": "Cu(P(CH3)3)Cp", "co_reactants": ["O2", "NH3"], "abbreviations": {"CpH": "cyclopentadiene, C5H6", "Cp": "cyclopentadienyl, C5H5"}, "about": "A calculated cycle of thermal atomic layer deposition (ALD), in growth on one face of the film itself, so it says nothing of nucleation on another material. Its values are calculated, and use a measurement only where they say so. The precursor and the process may never have been tried, and volatility wasn't calculated. * marks an adsorbed species, (g) a gas and (s) a solid. Formulas show which atoms are joined, and no multiple bonds.", "caveat": "In rev-vdW-DF2's tests of this slab with Cl, CO and an adatom, a finer k-mesh than the energies' moved an energy of adsorption by up to 0.02 eV (1.4%), a wider cell (where the site was the same) by 0.03 eV (2.2%), and more held layers by 0.04 eV (3.0%), where the percentages are of those energies' mean size.", "series": ["Thermal ALD on Cu(111) with O2 and then NH3, in which the metal's precursor changes", "Thermal ALD on Cu(111) from Cu(P(CH3)3)Cp, in which the co-reactant changes", "Thermal ALD from Cu(P(CH3)3)Cp and O2 and then NH3, in which the film or its face changes"], "conditions": "Cu(P(CH3)3)Cp at 10 Pa for 2 s, then O2 at 100 Pa for 10 s, then NH3 at 100 Pa for 10 s, each followed by 5 s in vacuum.", "method": {"slab": "The slab was cut from the crystal at rev-vdW-DF2's lattice (a = 3.608 Å), and is 6.2 Å thick, with its lowest 50% of atoms held.", "dft": "Plane-wave PAW DFT in our DFT code. Each adsorbed fragment and each step was calculated alone on a slab about 11 to 14 Å wide. Learned potentials proposed poses and paths, and rev-vdW-DF2 gave the structures and the adsorbates' harmonic vibrations. r²SCAN+rVV10, optB88-vdW and RPBE are single points on those. optB88-vdW is close kin to rev-vdW-DF2, so their agreement shows little. RPBE has no dispersion, and can leave a molecule unbound on those structures, which acts as a false barrier to its landing, so its kinetics means little for bulky precursors.", "network": "The steps were listed by rule: the loss of each ligand, the scissions of small fragments, chosen transfers of H and of ligands, and the ways to volatile products. A step outside that list may be faster. A metal complex or silane that any of our cycles doses is taken only in the pose in which it lands, even where a step makes it on the face. Some have a form that is lower by 0.2 to about 2 eV, so such a step can be far too slow. A larger ligand breaks down only by the one or two routes that a rough search with the learned potential PET-MAD found easiest, and takes H in one order. That choice matters: for one Ru precursor, adding other cycles' carbon fragments cut the growth 7 to 600 times, and the precursor's own deposition thousands of times.", "rates": "Harmonic transition-state theory, on the adsorbates' own modes less a saddle's lowest, with those under 50 cm⁻¹ raised to that, and ideal gases with their full entropy. There's no tunnelling, and equivalent paths count once. Diffusion and a molecule's landing in its adsorbed state are assumed to have no barrier. An atom joins or leaves a solid, with no barrier, as a bare adatom. On a flat face a lone one usually lies well above the solid, so the last ligand may leave more easily at a real step or island. A metal atom can also do so with one of the face's O, as at a kink, and in a further run with one halogen. Either can give etching, which may or may not be real. Where DFT's layers of a compound film's own elements, or of Al or Zn, gather into islands, atoms also pass straight between those and the solids, which can speed etching as well as growth, though a step's values are a lone adatom's. Other atoms first have to leave theirs.", "simulation": "Our own mean-field rate equations, with 15 sites a nm² and nothing fitted to measurements, ran from the clean face for up to 100 cycles. Residues can go on building up for thousands, so even a growth that isn't marked as still changing may later fall, or stop. By-products never return, one with a metal, Si or B but no C or H leaves no faster than its vapour pressure in that functional allows (where it isn't also a reactant, and the calculated solids and 100 Pa of O2 can make it up; RPBE's is often many powers of ten above the others', and can give false etching), and the face keeps its structure. In a cycle, residues stay on top and block the face, and a solid that their chemical potentials favour is only noted. The precursor was also run by itself, on the steps that all its cycles on this face share, and once more with its metal's carbides, nitrides, oxides and phosphides free to grow and one atomic layer of the film within reach. Any carbon of its own can also become graphite, with no barrier, in a third such run, and in no other. In those three its own O, and its N except on a nitride, are crowded as its other fragments are. No other solid has a surface of its own, so the model can miss the growth of an oxide that ends a real window. The cycles ended sooner only where they repeated exactly, or were very slow to integrate. Any others are marked as still changing if their deposit varied by over 5% plus 0.005 atoms a nm² in the last 30, unless they swing. A swing's mean can depend on the time steps. Bare foreign adatoms that are under 1e-20 a site name no solid, unless the face also holds islands of them, or bare carbon chains.", "crowding": "A fragment's binding weakens as in DFT's layers of it, or of one with the same two or more atoms other than H, and steeply beyond the densest, which a small cell can make too sharp for a large ligand. Any other, and NH3, is raised by the layer's spreading pressure times its van der Waals footprint, and if it's volatile by at most its binding. Any attraction in DFT's layers is left out, unless single atoms gather into islands. A gas with a calculated vapour pressure counts as volatile above 1e-4 Pa, a sharp switch that can itself start or stop the growth. Only this cycle's own layers lend their curves, so another cycle on this face may crowd the same fragment differently. A molecule that may lie on top of the layer takes almost no room, so one that evaporates slowly can pile up past a layer. A metal complex's saddle is raised as its reactants are, and any other by the mean of its two sides. There are no hydrogen bonds between unlike species, so NH3 and H2O are hindered too much. In 5678 of our rev-vdW-DF2 calculations of a fragment or a saddle in a layer of another, made after this rule was chosen, the mean rise was 0.52 eV, and 0.80 eV by this rule, whose mean error was 0.50 eV (77% of the rises' mean size). 40% of those layers were of O, CO, Cl or F, and 75% on pure metals. A full layer can jam, since a step's products need their whole size in it, which can give a false lack of growth. Growth can be very sensitive to those sizes: making one residue 7% smaller cut one cycle's a hundredfold, and giving fragments that differ only in H their own sizes, in place of one, moved some onsets by over 200 K, in several functionals alike. The model also assumes that H crowds only H, that bare metal atoms crowd only each other, that a co-reactant's own O, N, halogen, Si, B, Al or Zn species crowd only each other (but for O beside a halide or oxide precursor), and that all the rest crowd each other. In DFT's layers those groups do crowd each other. The assumption stands in for a real layer's defects and for reactions on top of it, so the groups' amounts can add up to more than a real face holds. One further run has a single group. Where a layer was calculated in two cells, and its lone fragment binds more strongly in the wider one than in the narrower, that gain is left out, as is any smaller repulsion."}, "checks_against_measurements": ["This model missed our pass mark against published processes (70% of each outcome right, and temperatures within 50 K, better than guessing their median and 75% in order). So did an earlier version, whose cases guided its changes. It ran at its own doses, on flat faces, and is fitted to no case, but wasn't built blind to any. Growth counted, self-limited or not, at any temperature that the paper tried, unless one foreign solid stayed favoured. The figures are rev-vdW-DF2's. Its new cases are too few for a pass. Of 6 processes that grew the metal, it grew it in 3, but all of those are just old cases with one more dose. In 6 that grew an oxide or a nitride, it grew no metal, but nothing else either. For 7 precursors, its temperatures of decomposition were a mean 219 K from the published ones (42% of the absolute temperature; +162 K with its sign), or 120 K (23%; +40 K) if their carbon can become graphite, against 85 K for guessing their median. Many of the published ones are only upper bounds, and one is disputed. On the old cases, which are no test of the changes, it grew the metal in 19 of the 24 that did (RPBE in 4, and rev-vdW-DF2 in 2 if every adsorbate crowds every other), and wrongly in 3 of the 11 that didn't. It was off by 78 K (16%; +58 K) in 18 lowest reported temperatures of growth, against 47 K for guessing, and by 267 K (50%; +255 K) in 8 of decomposition, or 126 K (24%; +37 K) with graphite, against 86 K. Temperatures outside 50 to 650 °C count as those ends, and without graphite 9 of the 15 precursors didn't decompose below 650 °C. Most of the processes that grew the metal burn the ligands of Ru, Rh or Ir, and none confirms the model's growth from a chloride, or of a silicide or an aluminide.", "The model also missed our pass mark on published processes for Co, Cu, Ni, Pt, W and four nitrides, with no silicide or aluminide among them. They were listed beforehand, but the model was then changed after runs on closely related cycles, and a few weren't calculated. In rev-vdW-DF2 it grew the metal in 13 of 15 that did (7 if every adsorbate crowds every other, and 4 in RPBE), though two of those were only a Cu precursor's own decomposition. The count stayed at 13 until more of nitrogen's steps were added, which made it 14, but that came after these results had been seen, so the gain is no test. It grew the metal in just 2 of 12 more that had been set aside as poorer tests. It grew a conducting nitride in 2 of 10 that did, and only from 450 °C. Of 28 that gave an oxide, another nitride or nothing, it wrongly grew the conductor in 11 (4 with that crowding), and nothing in 14. With O₂ or O₃ as the only co-reactant, all 12 processes of Co, Cu, Ni and W really gave oxides, but it gave the metal in 7. It was off by a mean 122 K (23% of the absolute temperature; +89 K with its sign) in 11 lowest reported temperatures of growth, most of all on the nitrides, against 79 K for guessing their median. In 11 temperatures of decomposition, many only bounds and none on Cu or Ni, it was off by 264 K (51%; +264 K), or 135 K (26%; +84 K) with graphite, against 66 K. Those figures count as 650 °C the 2 that didn't grow below that, and the 7 that didn't decompose (1 with graphite).", "Against the tabulated enthalpies of 26 whole reactions of 12 precursors (halides, carbonyls and RuO₄), for each molecule of precursor, the mean absolute error was 1.57 eV (47% of the mean size) in rev-vdW-DF2, 1.59 (47%) in r²SCAN+rVV10, 1.94 (57%) in optB88-vdW and 1.76 (52%) in RPBE. Every one was too far uphill in every method, so the methods' spread doesn't show this error. VASP repeated three of them in all but RPBE, and was a further 0.05 to 0.36 eV uphill (2% to 13% of the error). In rev-vdW-DF2, 93 differences between them of over 0.3 eV (5.1 on average) were 15% off, and 95% had the right sign. So rev-vdW-DF2 missed our pass mark (0.5 eV and 15%). For 3 that burn two precursors' ligands, the mean absolute error was 5.53 eV (8.9% of the mean size) in rev-vdW-DF2, 4.46 (7.1%) in r²SCAN+rVV10, 5.67 (9.1%) in optB88-vdW and 4.88 (7.8%) in RPBE. So rev-vdW-DF2 missed our pass mark (the same).", "Against 15 barriers of small molecules on Ru, Rh, Ir and NiAl, derived from measurements (three are those of functionals that match molecular beams, one of them RPBE), the mean absolute error was 0.41 eV (46% of the mean size) in rev-vdW-DF2, 0.50 (55%) in r²SCAN+rVV10, 0.35 (39%) in optB88-vdW and 0.16 (18%) in RPBE. On average rev-vdW-DF2 put the 7 from the gas 0.56 eV (77%) too low, the 5 splittings on the surface 0.29 eV (31%) too low and the 3 recombinations 0.28 eV (22%) too high. In rev-vdW-DF2, 29 differences between them of over 0.2 eV (0.87 on average) were 58% off, and 86% had the right sign. So rev-vdW-DF2 missed our pass mark (0.2 eV and 25%, with differences under 50% off and 85% right in sign). RPBE met it. Trends between faces are barely tested. No measured case had a halogen, a precursor or a large ligand, or was on Mo or a silicide.", "Against 9 binding energies of H, O and small molecules on Ru, Rh and Ir, derived from measurements, the mean absolute error was 0.33 eV (29% of the mean size) in rev-vdW-DF2, 0.49 (43%) in r²SCAN+rVV10, 0.33 (29%) in optB88-vdW and 0.29 (25%) in RPBE. In rev-vdW-DF2, all of them were too strong. RPBE's error is mostly that of NH₃ and two alkanes, which it binds too weakly or not at all. In rev-vdW-DF2, 7 differences between them of over 0.2 eV (0.61 on average) were 25% off, and 100% had the right sign. So rev-vdW-DF2 missed our pass mark (0.2 eV and 25%, with differences under 50% off and 85% right in sign). Trends between faces are barely tested. No measured case had a halogen, a precursor or a large ligand, or was on Mo or a compound."], "this_network": {"fragments": 105, "steps": {"with a saddle": 187, "with no saddle on their lowest proposed path": 1, "with an estimated top": 4}, "layers": 20}, "how_steps_are_given": "Each functional's list is the reaction energy and the barrier (electronic, in eV), and log10 of the rate constant per second at 200, 300 and 400 °C. All are for the bare face, and count from reactants that lie apart, so crowding changes them. A rate is the constant times each reactant's coverage, and a landing's is for one site at its dose's pressure. The bonds and the prefactor are rev-vdW-DF2's, and the prefactor goes with the electronic barrier at 300 °C. The lists of fastest steps rank only scissions, chosen transfers and desorption, and not additions or most other reverse steps, which may be faster.", "cycle": {"simulation": "rev-vdW-DF2's at 350 °C", "outcome": "self-limited growth", "its last cycle's balance for each Cu atom, to two figures, without traces but with side reactions, which an endless supply of gas can make huge": "Cu(P(CH3)3)Cp(g) + 5.8 O2(g) + 3.1 NH3(g) → Cu(s) + 0.23 CpH(g) + P(CH3)3(g) + 2.9 CO2(g) + 0.17 C2H2(g) + 1.1 NHNH(g) + 0.06 HCN(g) + 0.59 CO(g) + 0.45 N2(g) + 5.2 H2O(g)", "route": "One closed route along that cycle's net flows, for one unit of Cu. Others run beside it, so its net reaction needn't be the balance. On balance this route takes up no NH3.", "net": {"reaction": "Cu(P(CH3)3)Cp(g) + 25/4 O2(g) → Cu(s) + P(CH3)3(g) + 5 CO2(g) + 5/2 H2O(g)", "agreement": "The functionals agree on the sign at 300 °C, where they differ by up to 0.53 eV, or 2% of its mean size.", "by_other_methods": {"about": "Enthalpy at 298 K, partly from measurement. The gases and the solid's free atoms are in each method, in Gaussians, with rev-vdW-DF2's vibrations. The atoms condense by their elements' measured enthalpies of sublimation (CRC Handbook, 2000), and a compound forms from its elements in rev-vdW-DF2. It has no spin–orbit coupling, whose lowering of a heavy atom would put deposition further downhill. No rate or simulation uses it. Against the tabulated enthalpies of 12 reductions of gaseous halides and oxides by H₂, the mean absolute error was 0.46 eV (20% of the mean size) in ωB97M-V, 0.55 (23%) in ωB97M(2) and 0.35 (15%) in CCSD(T). So ωB97M-V missed our pass mark (0.5 eV and 15%). On the 26 reactions by which the slabs' methods were checked, the mean absolute error was 0.72 eV (21% of the mean size) in ωB97M-V, 0.85 (25%) in ωB97M(2) and 0.32 (9.4%) in CCSD(T). On the 3 that burn ligands, the mean absolute error was 1.68 eV (2.7% of the mean size) in ωB97M-V, 1.68 (2.7%) in ωB97M(2) and 0.32 (2.1%) in CCSD(T) (on the 1 that gave a value). No scored case had Rh or Ir.", "enthalpy_at_25_°C_eV": {"CCSD(T)": -27.66, "ωB97M-V": -27.64, "ωB97M(2)": -27.31}}}, "doses": [{"dose": "Cu(P(CH3)3)Cp", "sum": "Cu(P(CH3)3)Cp(g) → Cu(s) + P(CH3)3(g) + (Cp)*", "steps": [{"step": "Cu(P(CH3)3)Cp(g) → Cu(P(CH3)3)(Cp)*", "rev-vdW-DF2": [-1.71, 0.0, 3.8, 3.7, 3.7], "r²SCAN+rVV10": [-2.17, 0.0, 3.8, 3.7, 3.7], "optB88-vdW": [-1.86, 0.0, 3.8, 3.7, 3.7], "RPBE": [0.12, 0.12, -2.1, -1.7, -1.4]}, {"step": "Cu(P(CH3)3)(Cp)* → Cu(P(CH3)3)* + (Cp)*", "note": "Its lowest proposed path had no saddle. Any further barrier is the height of a pose on that path over the lowest one.", "rev-vdW-DF2": [-0.26, 0.03, 11.6, 11.7, 11.7], "r²SCAN+rVV10": [-0.29, 0.0, 12.2, 12.2, 12.1], "optB88-vdW": [-0.21, 0.09, 11.0, 11.2, 11.3], "RPBE": [-0.36, 0.08, 11.2, 11.3, 11.4], "log10_prefactor": 12.0}, {"step": "Cu(P(CH3)3)* → Cu* + P(CH3)3*", "rev-vdW-DF2": [0.17, 0.7, 5.1, 6.4, 7.3], "r²SCAN+rVV10": [0.14, 0.63, 5.8, 6.9, 7.7], "optB88-vdW": [0.17, 0.71, 5.0, 6.3, 7.2], "RPBE": [0.54, 1.05, 1.4, 3.3, 4.6], "bonds_at_the_saddle": "Cu–P 2.43 Å", "log10_prefactor": 12.5}, {"step": "P(CH3)3* → P(CH3)3(g)", "rev-vdW-DF2": [1.46, 1.46, 1.7, 4.2, 6.0], "r²SCAN+rVV10": [1.77, 1.77, -1.5, 1.5, 3.7], "optB88-vdW": [1.51, 1.51, 1.2, 3.8, 5.6], "RPBE": [0.48, 0.48, 12.2, 12.8, 13.1], "log10_prefactor": 17.1}, {"step": "Cu* → Cu(s)"}]}, {"dose": "O2", "sum": "(Cp)* + 25/4 O2(g) → 5 CO2(g) + 5/2 H2O(g)", "steps": [{"step": "O2(g) → O2*", "times": "25/4", "rev-vdW-DF2": [-0.99, 0.0, 5.2, 5.1, 5.1], "r²SCAN+rVV10": [-1.16, 0.0, 5.2, 5.1, 5.1], "optB88-vdW": [-1.06, 0.0, 5.2, 5.1, 5.1], "RPBE": [-0.18, 0.0, 3.2, 3.0, 2.9]}, {"step": "O2* → 2 O*", "times": "25/4", "rev-vdW-DF2": [-2.51, 0.09, 12.3, 12.4, 12.5], "r²SCAN+rVV10": [-2.81, 0.12, 12.0, 12.2, 12.4], "optB88-vdW": [-2.51, 0.08, 12.4, 12.6, 12.6], "RPBE": [-2.35, 0.13, 11.9, 12.1, 12.3], "bonds_at_the_saddle": "O–O 1.74 Å", "log10_prefactor": 13.3}, {"step": "(Cp)* + O* → cyclo[CCHCHCHCH]* + OH*", "rev-vdW-DF2": [0.6, 1.12, 2.3, 4.1, 5.4], "r²SCAN+rVV10": [0.58, 1.18, 1.6, 3.5, 4.9], "optB88-vdW": [0.62, 1.18, 1.6, 3.5, 4.9], "RPBE": [0.62, 1.15, 1.9, 3.8, 5.1], "bonds_at_the_saddle": "C–H 1.48 Å, H–O 1.20 Å", "log10_prefactor": 13.9}, {"step": "cyclo[CCHCHCHCH]* + O* → cyclo[CCH(O)CHCHCH]*", "rev-vdW-DF2": [0.2, 0.86, 3.6, 5.2, 6.3], "r²SCAN+rVV10": [0.41, 1.07, 1.3, 3.4, 4.8], "optB88-vdW": [0.16, 0.82, 4.0, 5.6, 6.6], "RPBE": [-0.08, 0.71, 5.2, 6.6, 7.5], "bonds_at_the_saddle": "O–C 2.00 Å", "log10_prefactor": 12.8}, {"step": "cyclo[CCH(O)CHCHCH]* + O* → cyclo[C(O)CCHCHCH]* + OH*", "rev-vdW-DF2": [-0.81, 0.58, 8.4, 9.3, 9.9], "r²SCAN+rVV10": [-0.96, 0.7, 7.1, 8.2, 9.0], "optB88-vdW": [-0.7, 0.62, 7.9, 8.9, 9.6], "RPBE": [-0.48, 0.58, 8.4, 9.3, 9.9], "bonds_at_the_saddle": "C–H 1.28 Å, H–O 1.38 Å", "log10_prefactor": 14.4}, {"step": "cyclo[C(O)CCHCHCH]* → CHCHCHCCO*", "rev-vdW-DF2": [0.61, 1.38, -0.4, 2.2, 3.9], "r²SCAN+rVV10": [0.66, 1.46, -1.2, 1.4, 3.3], "optB88-vdW": [0.59, 1.41, -0.7, 1.9, 3.7], "RPBE": [0.33, 1.24, 1.1, 3.4, 5.0], "bonds_at_the_saddle": "C–C 2.10 Å", "log10_prefactor": 14.3}, {"step": "CHCHCHCCO* → CHCHCH* + CCO*", "rev-vdW-DF2": [0.24, 0.82, 4.4, 5.9, 6.9], "r²SCAN+rVV10": [0.06, 0.78, 4.8, 6.2, 7.2], "optB88-vdW": [0.25, 0.83, 4.2, 5.7, 6.8], "RPBE": [0.18, 0.8, 4.6, 6.1, 7.1], "bonds_at_the_saddle": "C–C 2.15 Å", "log10_prefactor": 13.1}, {"step": "CHCHCH* + O* → CHCHCHO*", "rev-vdW-DF2": [-0.64, 0.88, 3.8, 5.4, 6.6], "r²SCAN+rVV10": [-0.3, 1.11, 1.4, 3.4, 4.9], "optB88-vdW": [-0.71, 0.84, 4.2, 5.8, 6.9], "RPBE": [-0.99, 0.82, 4.4, 5.9, 7.0], "bonds_at_the_saddle": "C–O 2.02 Å", "log10_prefactor": 13.2}, {"step": "CHCHCHO* + O* → CCHCHO* + OH*", "rev-vdW-DF2": [-0.21, 0.95, 4.6, 6.1, 7.2], "r²SCAN+rVV10": [-0.21, 1.01, 3.9, 5.6, 6.7], "optB88-vdW": [-0.19, 1.0, 4.0, 5.6, 6.8], "RPBE": [-0.19, 1.02, 3.8, 5.5, 6.7], "bonds_at_the_saddle": "C–H 1.40 Å, H–O 1.27 Å", "log10_prefactor": 14.4}, {"step": "CCHCHO* + O* → CCHCO* + OH*", "rev-vdW-DF2": [0.25, 1.18, 3.3, 5.2, 6.6], "r²SCAN+rVV10": [0.32, 1.35, 1.4, 3.7, 5.3], "optB88-vdW": [0.29, 1.22, 2.8, 4.8, 6.3], "RPBE": [0.06, 1.05, 4.6, 6.3, 7.5], "bonds_at_the_saddle": "C–H 1.51 Å, H–O 1.12 Å", "log10_prefactor": 15.6}, {"step": "CCHCO* → CHC* + CO*", "rev-vdW-DF2": [-0.4, 0.33, 9.9, 10.4, 10.8], "r²SCAN+rVV10": [-0.75, 0.19, 11.4, 11.7, 11.9], "optB88-vdW": [-0.33, 0.32, 10.0, 10.5, 10.9], "RPBE": [-0.08, 0.59, 7.2, 8.2, 8.9], "bonds_at_the_saddle": "C–C 1.98 Å", "log10_prefactor": 13.3}, {"step": "CHC* + O* → C2* + OH*", "rev-vdW-DF2": [-0.01, 0.89, 4.9, 6.4, 7.4], "r²SCAN+rVV10": [-0.08, 0.98, 4.0, 5.6, 6.8], "optB88-vdW": [-0.01, 0.89, 4.9, 6.4, 7.4], "RPBE": [0.05, 0.87, 5.1, 6.5, 7.6], "bonds_at_the_saddle": "C–H 1.40 Å, H–O 1.24 Å", "log10_prefactor": 14.2}, {"step": "2 OH* → H2O* + O*", "times": "5/2", "rev-vdW-DF2": [0.55, 0.55, 8.4, 9.3, 9.9], "r²SCAN+rVV10": [0.78, 0.78, 5.9, 7.5, 8.5], "optB88-vdW": [0.56, 0.56, 8.3, 9.3, 9.8], "RPBE": [0.26, 0.34, 10.2, 10.7, 11.0], "bonds_at_the_saddle": "O–H 1.38 Å, H–O 1.11 Å", "log10_prefactor": 14.2}, {"step": "C2* + O* → CCO*", "rev-vdW-DF2": [-1.55, 1.54, -3.0, -0.2, 1.8], "r²SCAN+rVV10": [-1.17, 1.84, -6.2, -2.8, -0.4], "optB88-vdW": [-1.55, 1.54, -3.0, -0.2, 1.8], "RPBE": [-2.01, 1.5, -2.5, 0.2, 2.2], "bonds_at_the_saddle": "C–O 1.82 Å", "log10_prefactor": 13.4}, {"step": "CCO* + O* → CC(O)O*", "times": "2", "rev-vdW-DF2": [0.86, 1.18, 0.2, 2.4, 3.9], "r²SCAN+rVV10": [1.08, 1.3, -1.1, 1.3, 3.0], "optB88-vdW": [0.9, 1.21, -0.1, 2.1, 3.6], "RPBE": [0.78, 1.28, -0.9, 1.5, 3.1], "bonds_at_the_saddle": "C–O 1.79 Å", "log10_prefactor": 12.8}, {"step": "CC(O)O* → CO2* + C*", "times": "2", "rev-vdW-DF2": [0.43, 0.76, 5.6, 7.0, 8.0], "r²SCAN+rVV10": [0.47, 0.78, 5.4, 6.9, 7.9], "optB88-vdW": [0.41, 0.75, 5.7, 7.1, 8.1], "RPBE": [0.1, 0.69, 6.3, 7.6, 8.5], "bonds_at_the_saddle": "C–C 2.13 Å", "log10_prefactor": 13.7}, {"step": "H2O* → H2O(g)", "times": "5/2", "rev-vdW-DF2": [0.31, 0.31, 11.7, 12.1, 12.3], "r²SCAN+rVV10": [0.44, 0.44, 10.2, 10.8, 11.3], "optB88-vdW": [0.32, 0.32, 11.5, 11.9, 12.2], "RPBE": [-0.04, 0.0, 13.0, 13.1, 13.1], "log10_prefactor": 14.8}, {"step": "C* + O* → CO*", "times": "2", "rev-vdW-DF2": [-2.74, 0.99, 3.0, 4.8, 6.1], "r²SCAN+rVV10": [-2.49, 1.15, 1.2, 3.3, 4.8], "optB88-vdW": [-2.74, 0.99, 3.0, 4.8, 6.1], "RPBE": [-3.07, 0.97, 3.2, 5.0, 6.2], "bonds_at_the_saddle": "C–O 2.02 Å", "log10_prefactor": 13.5}, {"step": "CO* + O* → CO2*", "times": "3", "rev-vdW-DF2": [-0.66, 0.68, 6.0, 7.2, 8.1], "r²SCAN+rVV10": [-0.32, 0.81, 4.6, 6.1, 7.1], "optB88-vdW": [-0.69, 0.65, 6.3, 7.5, 8.3], "RPBE": [-1.24, 0.62, 6.6, 7.7, 8.6], "bonds_at_the_saddle": "C–O 1.73 Å", "log10_prefactor": 13.2}, {"step": "CO2* → CO2(g)", "times": "5", "rev-vdW-DF2": [0.14, 0.14, 12.6, 12.7, 12.8], "r²SCAN+rVV10": [0.21, 0.21, 11.9, 12.1, 12.2], "optB88-vdW": [0.19, 0.19, 12.1, 12.3, 12.4], "RPBE": [-0.08, 0.0, 13.0, 13.1, 13.1], "log10_prefactor": 14.0}]}]}, "competing_reactions": {"fastest_steps_of_each_reactant_and_ligand": {"Cu(P(CH3)3)(Cp)*": [{"step": "Cu(P(CH3)3)(Cp)* → Cu(P(CH3)3)* + (Cp)*", "values": "as above"}, {"step": "Cu(P(CH3)3)(Cp)* + O* → Cu(P(CH3)3)* + cyclo[CH(O)CHCHCHCH]*", "note": "Its top isn't a converged saddle, but is held where a learned potential's was.", "rev-vdW-DF2": [0.36, 0.41, 7.3, 8.1, 8.7], "r²SCAN+rVV10": [0.5, 0.61, 5.2, 6.4, 7.2], "optB88-vdW": [0.43, 0.43, 7.5, 8.3, 8.9], "RPBE": [0.25, 0.26, 8.9, 9.5, 9.8], "log10_prefactor": 11.7}, {"step": "Cu(P(CH3)3)(Cp)* → Cu(Cp)* + P(CH3)3*", "rev-vdW-DF2": [-0.28, 0.41, 7.3, 8.1, 8.7], "r²SCAN+rVV10": [-0.3, 0.43, 7.0, 7.9, 8.4], "optB88-vdW": [-0.25, 0.4, 7.4, 8.2, 8.7], "RPBE": [-0.58, 0.52, 6.2, 7.1, 7.8], "bonds_at_the_saddle": "Cu–P 2.50 Å", "log10_prefactor": 11.7}, {"step": "Cu(P(CH3)3)(Cp)* → Cu(P(CH3)3)Cp(g)", "rev-vdW-DF2": [1.71, 1.71, -0.7, 2.4, 4.6], "r²SCAN+rVV10": [2.17, 2.17, -5.5, -1.6, 1.2], "optB88-vdW": [1.86, 1.86, -2.2, 1.1, 3.5], "RPBE": [-0.12, 0.0, 13.0, 13.1, 13.1], "log10_prefactor": 17.5}], "O2*": [{"step": "O2* → 2 O*", "values": "as above"}, {"step": "O2* → O2(g)", "rev-vdW-DF2": [0.99, 0.99, 6.3, 8.0, 9.2], "r²SCAN+rVV10": [1.16, 1.16, 4.5, 6.6, 8.0], "optB88-vdW": [1.06, 1.06, 5.6, 7.4, 8.7], "RPBE": [0.18, 0.18, 13.0, 13.1, 13.1], "log10_prefactor": 16.8}], "NH3*": [{"step": "NH3* → NH3(g)", "rev-vdW-DF2": [0.68, 0.68, 8.7, 9.7, 10.4], "r²SCAN+rVV10": [0.82, 0.82, 7.1, 8.4, 9.3], "optB88-vdW": [0.68, 0.68, 8.6, 9.6, 10.3], "RPBE": [0.22, 0.22, 13.0, 13.1, 13.1], "log10_prefactor": 15.6}, {"step": "NH3* + N* → NH2* + NH*", "rev-vdW-DF2": [-0.7, 0.43, 8.9, 9.4, 9.7], "r²SCAN+rVV10": [-0.82, 0.46, 8.5, 9.1, 9.5], "optB88-vdW": [-0.7, 0.44, 8.8, 9.3, 9.7], "RPBE": [-0.56, 0.49, 8.2, 8.8, 9.3], "bonds_at_the_saddle": "N–H 1.20 Å, N–H 1.45 Å", "log10_prefactor": 13.2}, {"step": "NH3* + O* → NH2* + OH*", "rev-vdW-DF2": [-0.02, 0.52, 8.2, 9.1, 9.7], "r²SCAN+rVV10": [-0.14, 0.48, 8.6, 9.3, 9.9], "optB88-vdW": [-0.01, 0.5, 8.4, 9.2, 9.8], "RPBE": [0.13, 0.55, 7.8, 8.7, 9.4], "bonds_at_the_saddle": "N–H 2.49 Å, H–O 0.98 Å", "log10_prefactor": 13.6}, {"step": "NH3* → NH2* + H*", "rev-vdW-DF2": [0.54, 1.65, -2.7, -0.1, 1.8], "r²SCAN+rVV10": [0.36, 1.64, -2.7, 0.0, 1.9], "optB88-vdW": [0.57, 1.69, -3.2, -0.4, 1.5], "RPBE": [0.71, 1.77, -4.1, -1.2, 0.9], "bonds_at_the_saddle": "N–H 1.67 Å", "log10_prefactor": 14.4}], "P(CH3)3*": [{"step": "P(CH3)3* → P(CH3)3(g)", "values": "as above"}, {"step": "P(CH3)3* → P(CH3)2* + CH3*", "rev-vdW-DF2": [0.85, 1.66, -4.4, -1.4, 0.7], "r²SCAN+rVV10": [0.63, 1.66, -4.4, -1.4, 0.8], "optB88-vdW": [0.95, 1.71, -4.9, -1.8, 0.4], "RPBE": [1.01, 1.84, -6.2, -2.9, -0.5], "bonds_at_the_saddle": "C–P 2.58 Å", "log10_prefactor": 13.3}], "(Cp)*": [{"step": "(Cp)* + O* → cyclo[CCHCHCHCH]* + OH*", "values": "as above"}, {"step": "(Cp)* → cyclo[CCHCHCHCH]* + H*", "rev-vdW-DF2": [1.16, 1.86, -5.2, -2.1, 0.2], "r²SCAN+rVV10": [1.08, 1.89, -5.5, -2.3, 0.0], "optB88-vdW": [1.2, 1.93, -5.9, -2.6, -0.3], "RPBE": [1.2, 1.89, -5.5, -2.3, 0.0], "bonds_at_the_saddle": "C–H 1.81 Å", "log10_prefactor": 14.3}, {"step": "(Cp)* → CHCHCHCHCH*", "rev-vdW-DF2": [1.5, 1.93, -7.5, -4.0, -1.6], "r²SCAN+rVV10": [1.31, 1.86, -6.7, -3.4, -1.1], "optB88-vdW": [1.56, 2.01, -8.3, -4.7, -2.2], "RPBE": [1.61, 2.07, -9.0, -5.3, -2.7], "bonds_at_the_saddle": "C–C 2.40 Å", "log10_prefactor": 12.9}]}, "the_precursor_alone": {"about": "One dose and purge of the precursor on the clean face at 400 °C, in rev-vdW-DF2's simulation.", "gases_given_off_less_taken_up_per_nm2": {"Cu(P(CH3)3)Cp(g)": -4.4, "P(CH3)3(g)": 4.4, "CpH(g)": 1.5, "C2H2(g)": 0.018}, "left_on_each_nm2": {"(Cp)*": 1.7, "cyclo[CCHCHCHCH]*": 0.53, "Cu(cyclo[CCHCHCHCH])*": 0.43, "CHCCHCHC*": 0.19, "C2*": 0.088}, "one_of_its_routes": "Cu(P(CH3)3)Cp(g) → Cu(s) + P(CH3)3(g) + (Cp)*", "steps": [{"step": "Cu(P(CH3)3)Cp(g) → Cu(P(CH3)3)(Cp)*", "values": "as above"}, {"step": "Cu(P(CH3)3)(Cp)* → Cu(P(CH3)3)* + (Cp)*", "values": "as above"}, {"step": "Cu(P(CH3)3)* → Cu* + P(CH3)3*", "values": "as above"}, {"step": "P(CH3)3* → P(CH3)3(g)", "values": "as above"}, {"step": "Cu* → Cu(s)", "values": "as above"}]}, "by_thermodynamics": {"about": "Each reactant's most favourable overall reaction by itself or with the film, whatever its rate, among the calculated solids and this network's gases, by rev-vdW-DF2's free energy at 300 °C.", "Cu(P(CH3)3)Cp": {"reaction": "2 Cu(s) + Cu(P(CH3)3)Cp(g) → Cu3P(s) + 9/2 C(s) + 7/2 CH4(g)", "agreement": "The functionals agree on the sign at 300 °C, where they differ by up to 0.92 eV, or 18% of its mean size."}, "O2": {"reaction": "4 Cu(s) + O2(g) → 2 Cu2O(s)", "agreement": "The functionals agree on the sign at 300 °C, where they differ by up to 1.23 eV, or 66% of its mean size."}, "NH3": {"reaction": "NH3(g) → 3/2 H2(g) + 1/2 N2(g)", "agreement": "The functionals disagree on the sign at 300 °C, where they differ by up to 0.22 eV, or 176% of its mean size."}}, "decomposition_in_the_gas": {"method": "Single points in Gaussian bases in our DFT code, on PBE0-D3(BJ) structures, for the single steps that a search with the learned potential OrbMol-v2 found likeliest. Saddles have transition-state theory's rates, and bonds that break without one a ceiling, from rejoining at every collision. The rates are for 10 Pa of the vapour in 100 Pa of N2, and are forward ones alone, so less is lost where the products rejoin. Surfaces, chains and routes of several steps aren't counted, and can be far faster. Against 5 measured rates of silanes' and aluminium alkyls' eliminations at high pressure, the rates were off by a mean factor of 18.1 in ωB97M-V, 19.8 in PBE0-D3(BJ) and 86.0 in r²SCAN-D4. As free-energy barriers, in ωB97M-V, 8 differences between them of over 0.2 eV (0.68 on average) were 29% off, and 100% had the right sign. So ωB97M-V missed our pass mark (tenfold, with differences under 50% off and 85% right in sign). No transition metal's rate was checked, nor the slowing at low pressure. These rates aren't in the simulation.", "Cu(P(CH3)3)Cp": {"fastest_at_400_°C": "Cu(P(CH3)3)Cp → CuCp + P(CH3)3", "doubts": ["Some of these results are doubtful; see the notes after them."], "log10 of a ceiling on the calculated channels' forward rate per second at 200, 300 and 400 °C": {"ωB97M-V": [-5.2, -1.2, 1.6], "PBE0-D3(BJ)": [-7.0, -2.7, 0.3], "r²SCAN-D4": [-10.7, -5.7, -2.3], "ωB97M(2)": [-9.4, -4.7, -1.4], "CCSD(T)": [-8.1, -3.6, -0.4]}, "notes_on_the_results": {"doubts": ["ωB97M-V's energy of Cu(P(CH3)3)Cp → CuCp + P(CH3)3 is 26 kJ/mol below CCSD(T)'s 240 (both electronic), so the main value is unsure."]}}, "O2": {"fastest_at_400_°C": "O2 → 2 O", "log10 of a ceiling on the calculated channels' forward rate per second at 200, 300 and 400 °C": {"ωB97M-V": [-48.3, -38.7, -32.0], "PBE0-D3(BJ)": [-49.1, -39.4, -32.5], "r²SCAN-D4": [-51.4, -41.2, -34.1], "ωB97M(2)": [-47.9, -38.4, -31.7], "CCSD(T)": [-45.8, -36.6, -30.2]}}, "NH3": {"fastest_at_400_°C": "NH3 → NH2 + H", "log10 of a ceiling on the calculated channels' forward rate per second at 200, 300 and 400 °C": {"ωB97M-V": [-38.2, -29.6, -23.6], "PBE0-D3(BJ)": [-36.8, -28.6, -22.7], "r²SCAN-D4": [-36.3, -28.1, -22.3], "ωB97M(2)": [-38.4, -29.8, -23.8], "CCSD(T)": [-37.9, -29.4, -23.5]}}}}, "simulated_growth": {"about": "Simulated every 25 °C. Growth is the metal's atoms a nm² in the last cycle, and counts from 0.15. It's unlimited, as in chemical vapour deposition, if it's over 30 or if a dose of the precursor by itself still deposits over a quarter as much after 200 to 1,900 s of it, on the shared steps, which lack any traps or routes that this cycle's add. That deposit may then still be changing, by tenfold or more. What one reactant deposits otherwise is named at about that share, and etching is a net loss of the metal. Such rates assume an endless supply of gas. Self-limited growth needn't be saturated, since the cycle may clear the residues that stop a reactant by itself. A window is where growth is self-limited, the metal's share of the deposit is within 9 at.% of the film's, the precursor doesn't go on depositing with its residues, and no foreign solid is named. One is named only if it's favoured at the end of every dose (in unlimited growth, of the precursor's), among the elements and the incomplete set of compounds, nearly all binary, that were calculated. The face also has to hold over one atom a nm² of each of its foreign elements, even if only in whole ligands, so a solid may be favoured within a window too. Of several, the one that gains most for each of its atoms is named, though another may be more stable. All four functionals put every checked deposition from a halide, a carbonyl or RuO4 too far uphill, by about half of its enthalpy's mean size, so a lack of growth, or etching, may be false even where they agree.", "doubt": "As the precursor lands, a ligand already lets go of much of its hold on the metal, so its binding includes that, and its first barriers aren't those of the whole molecule. Whether a search finds such a form is partly chance, and can make similar precursors' binding differ by over 2 eV. The precursor's carbon has no sink in the model's main runs, so any that stays shuts the face, and limits the growth by assumption. A lack of deposition by the precursor alone, or a window's upper end, is therefore no sign that it's stable. In the other limit, if its carbon can also become graphite with no barrier, which may be too easy, the precursor alone first goes on depositing at 400 °C in rev-vdW-DF2. Only bare C atoms and chains become graphite, so any other fragments can jam the face, and delay that by over 100 K. Near or below the simulated amounts of CN*, NH* and O*, DFT's layers rebuild the face or react, so their saturation is unsure, and a real face may go on reacting.", "rev-vdW-DF2": {"outcomes": {"50 to 125 °C": "no growth of Cu, with solid C favoured", "150 °C": "self-limited growth, with solid C favoured", "175 °C": "no growth of Cu, with solid C favoured", "200 to 225 °C": "self-limited growth", "250 to 300 °C": "self-limited growth, with solid C favoured", "325 to 650 °C": "self-limited growth"}, "°C": [100, 150, 200, 250, 300, 350, 400], "Cu in a cycle": [0.014, 0.15, 0.37, 0.38, 0.67, 2.5, 4.4], "Cu from the precursor alone, with no sink for its carbon": [0, 0, 0, 0, 0.016, 0.029, 0.028], "Cu from the precursor alone, if its residues can form solids, and its carbon graphite, with no barrier": [0, 0, 0, 0, 0.016, 0.028, 0.22], "still_changing_in_the_last_cycle": "150 to 250 °C", "earlier_cycles_that_did_grow_where_the_last_doesn't,_if_ten_or_more": {"125 °C": 33, "175 °C": 94}, "C left in broken ligands by its first dose": [0, 0, 0, 0.043, 0.81, 3.0, 6.0], "at_125_°C_where_the_cycles_give_no_growth": {"left_on_each_nm2": {"NH*": 5.4, "CHCHCCO*": 2.9, "CN*": 1.2, "N*": 0.31}, "most_limiting_step": "CHCHCCO* → CCO* + C2H2*, in the dose and purge of NH3. Its barrier on the bare face is 1.23 eV. Made ten times faster both ways, it raises the growth a few cycles later from 0.12 to 0.99, the most of 44 tried that pile up no residue. Over the last 20 of 200 more cycles the mean growth is 0.2 with that haste, and 0.1 without."}}, "r²SCAN+rVV10": {"outcomes": {"50 to 125 °C": "no growth of Cu, with solid C favoured", "150 to 275 °C": "self-limited growth, with solid C favoured", "300 to 650 °C": "self-limited growth"}, "°C": [100, 150, 200, 250, 300, 350, 400], "Cu in a cycle": [0, 0.21, 0.35, 0.68, 0.98, 2.2, 4.6], "Cu from the precursor alone, with no sink for its carbon": [0, 0, 0, 0, 0.015, 0.024, 0.027], "Cu from the precursor alone, if its residues can form solids, and its carbon graphite, with no barrier": [0, 0, 0, 0, 0.016, 0.02, 0.65], "still_changing_in_the_last_cycle": "150 to 275 °C", "C left in broken ligands by its first dose": [0, 0, 0, 0.035, 0.71, 2.8, 5.6], "at_125_°C_where_the_cycles_give_no_growth": {"left_on_each_nm2": {"NH*": 5.5, "CHCHCCO*": 3.7, "N*": 0.2, "CN*": 0.098}, "most_limiting_step": "CHCHCCO* → CCO* + C2H2*, in the dose and purge of NH3. Its barrier on the bare face is 1.23 eV. Made ten times faster both ways, it raises the growth a few cycles later from 0.048 to 0.29, the most of 31 tried that pile up no residue. Over the last 20 of 200 more cycles the mean growth is 0.24 with that haste, and 0.034 without."}}, "optB88-vdW": {"outcomes": {"50 to 100 °C": "no growth of Cu, with solid C favoured", "125 to 150 °C": "self-limited growth, with solid C favoured", "175 °C": "no growth of Cu, with solid C favoured", "200 °C": "self-limited growth, with solid C favoured", "225 to 650 °C": "self-limited growth"}, "°C": [100, 150, 200, 250, 300, 350, 400], "Cu in a cycle": [0.023, 0.38, 0.21, 0.81, 0.73, 2.2, 4.3], "Cu from the precursor alone, with no sink for its carbon": [0, 0, 0, 0, 0.0084, 0.028, 0.026], "Cu from the precursor alone, if its residues can form solids, and its carbon graphite, with no barrier": [0, 0, 0, 0, 0.0084, 0.024, 0.15], "still_changing_in_the_last_cycle": "125 to 300 °C", "earlier_cycles_that_did_grow_where_the_last_doesn't,_if_ten_or_more": {"175 °C": 82}, "C left in broken ligands by its first dose": [0, 0, 0, 0.014, 0.3, 2.2, 5.8], "at_100_°C_where_the_cycles_give_no_growth": {"left_on_each_nm2": {"O*": 4.9, "CHCHCCO*": 3.6, "NH*": 3.2, "cyclo[C(O)CCHCHCH]*": 0.31}, "most_limiting_step": "CHCHCCO* → CCO* + C2H2*, in the dose and purge of NH3. Its barrier on the bare face is 1.27 eV. Made ten times faster both ways, it raises the growth a few cycles later from 0.023 to 0.22, the most of 44 tried that pile up no residue. Over the last 20 of 200 more cycles the mean growth is 0.15 with that haste, and 0.022 without."}}, "RPBE": {"outcomes": {"50 to 175 °C": "no growth of Cu, with solid Cu2O favoured", "200 to 650 °C": "no growth of Cu"}, "°C": [100, 150, 200, 250, 300, 350, 400], "Cu in a cycle": [0, 0, 0, 0.005, 0, 0.006, 0.0098], "Cu from the precursor alone, with no sink for its carbon": [0, 0, 0, 0, 0, 0, 0], "Cu from the precursor alone, if its residues can form solids, and its carbon graphite, with no barrier": [0, 0, 0, 0, 0, 0, 0], "C left in broken ligands by its first dose": [0, 0, 0, 0, 0, 0, 0], "at_400_°C_where_the_cycles_give_no_growth": {"left_on_each_nm2": {}, "most_limiting_step": "Cu(P(CH3)3)* → Cu* + P(CH3)3*, in the dose and purge of Cu(P(CH3)3)Cp. Its barrier on the bare face is 1.05 eV. Made ten times faster both ways, it raises the growth a few cycles later from 0.0098 to 0.017, the most of 48 tried that pile up no residue. Over the last 20 of 200 more cycles the mean growth is 0.017 with that haste, and 0.0098 without. It makes a bare adatom, which real growth may not need."}}, "rev-vdW-DF2, if every adsorbate crowds every other": {"50 to 100 °C": "no growth of Cu, with solid C favoured", "125 °C": "no growth of Cu", "150 °C": "self-limited growth, with solid C favoured", "175 °C": "self-limited growth, with solid Cu3N (which is unstable to its elements at 300 °C, and so stands for an impure film) favoured", "200 to 250 °C": "self-limited growth", "275 to 325 °C": "self-limited growth, with solid C favoured", "350 to 650 °C": "self-limited growth"}}, "one_simulated_cycle": {"about": "Cycle 100 of rev-vdW-DF2's simulation at 350 °C, on each nm². Only the largest amounts are given.", "doses": [{"dose": "Cu(P(CH3)3)Cp", "gases_given_off_less_taken_up": {"Cu(P(CH3)3)Cp(g)": -2.5, "P(CH3)3(g)": 2.5, "CpH(g)": 0.51, "N2(g)": 0.017, "NH3(g)": 0.015, "NHNH(g)": 0.013}, "left_after_its_purge": {"CN*": 2.1, "(Cp)*": 1.5, "Cu(cyclo[CCHCHCHCH])*": 0.33, "N*": 0.21, "cyclo[CCHCHCHCH]*": 0.14, "NH*": 0.1}}, {"dose": "O2", "gases_given_off_less_taken_up": {"O2(g)": -14, "CO2(g)": 7.1, "H2O(g)": 4.0, "CO(g)": 1.4, "C2H2(g)": 0.41, "H2(g)": 0.076, "N2(g)": 0.069}, "left_after_its_purge": {"O*": 8.6, "CN*": 2.2}}, {"dose": "NH3", "gases_given_off_less_taken_up": {"H2O(g)": 8.6, "NH3(g)": -7.6, "NHNH(g)": 2.6, "N2(g)": 1.0, "HCN(g)": 0.14, "H2(g)": 0.013, "NO(g)": 0.0058}, "left_after_its_purge": {"CN*": 2.1, "N*": 0.2, "NH*": 0.19}}]}, "simulated_window_up_to_400_°C": {"rev-vdW-DF2": "200 to 225 and 325 to 400 °C", "r²SCAN+rVV10": "300 to 400 °C", "optB88-vdW": "225 to 400 °C", "RPBE": "none", "agreement": "The functionals disagree on whether there is one.", "rev-vdW-DF2, if every adsorbate crowds every other": "200 to 250 and 350 to 400 °C", "what the precursor's own deposition leaves of each window if its carbon can also become graphite with no barrier": {"rev-vdW-DF2": "200 to 225 and 325 to 400 °C", "r²SCAN+rVV10": "300 to 400 °C", "optB88-vdW": "225 to 400 °C"}, "caveat": "Within rev-vdW-DF2's window, a long dose of the precursor by itself favours solid C. It might go on decomposing on that solid, which the model can't show, so a real window may end far lower.", "solids_within_a_cycle": "At 350 °C rev-vdW-DF2 favours solid C after Cu(P(CH3)3)Cp, by 1.35 eV an atom; and CuO after O2, by 0.30 eV an atom. The model keeps such atoms on top, for another dose to remove, so a real film may be less pure, or that solid.", "self-limited growth, without the window's other conditions": {"rev-vdW-DF2": "150 and 200 to 400 °C", "r²SCAN+rVV10": "150 to 400 °C", "optB88-vdW": "125 to 150 and 200 to 400 °C", "RPBE": "none"}}}